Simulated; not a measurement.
{"formula": "LiPd", "space_group": "Pm-3m", "property": "orbital make-up of the electronic states", "method": {"name": "r²SCAN, with Löwdin's projections of the states", "program": "our DFT code", "known_error": "In our tests on 61 crystals, our DFT code and VASP agreed within 0.05 eV on a centre and 1 point on a share nine times in ten, but another choice of orbitals often changes a share by 10 to 60% of itself, and typically moves a centre by 0.1 eV, or by 0.3 for an early metal's d and 0.7 for a metal's p."}, "notes": ["Our DFT code projects the states on free atoms' orbitals, made orthogonal by Löwdin's method, and our own script averages over energy, so counts and shares are approximate.", "A shell's centre is the mean energy of the middle 80% of its filled states, over all its element's atoms, and its marks are the means around their 10% and 90% points. Its count includes its share of the bonds, so a formally empty shell has one too.", "Energies are from the Fermi level, and states are counted down to −12 eV. A shell may have gaps between its marks, so its centre is a mean and needn't be a level. Weight in a distant band can pull a mark far out, and the centre too.", "Densities of states are of both spins, and are converged to about 5%, except beside narrow peaks and in dips. Those at the Fermi level are averaged over about 0.1 eV, so beside a steep edge they take in its tail.", "The remaining notes are on the crystal's structure and ground state.", "A real form can lie above another if it is made at high pressure or temperature. DFT can also misrank two forms, as r²SCAN puts rutile above anatase, and hcp Co above bcc."], "caution": "Some of these results are doubtful; see the notes after them.", "structure": {"cell": {"a": 2.96}, "sites": [["Li", "1a", 0, 0, 0], ["Pd", "1b", 0.5, 0.5, 0.5]], "relaxed_in": "r²SCAN", "starting_structure": "a measured one from the Crystallography Open Database"}, "values": {"filled_shells": {"Pd 4d": {"electrons_per_atom": 9.6, "centre_eV": -2.24, "lower_mark_eV": -3.4, "upper_mark_eV": -1.0}}, "states_at_the_fermi_level_per_eV_per_atom": 0.28, "mean_states_per_eV_per_atom_in_ranges_from_the_fermi_level": {"−1.5 to 0 eV": 1.0, "−0.3 to 0 eV": 0.4, "0 to 0.3 eV": 0.21, "0 to 1.5 eV": 0.2}, "shares_at_the_fermi_level_percent": {"Pd 4d": 44, "the rest": 56}, "states_at_the_fermi_level_per_eV_per_atom_of_its_element": {"Pd 4d": 0.25}}, "ground_state": {"method": "r²SCAN", "program": "our DFT code", "energy_above_hull_meV_per_atom": 23, "magnetic_order": "none"}, "notes_on_the_results": {"notes": ["Within 1.5 eV of the Fermi level the density of states, per eV and atom and averaged over about 0.1 eV, is highest (2.24) at −1.40 eV. Within 1.5 eV of the Fermi level it is lowest (0.17) at +1.45 eV.", "The rest of the states lies in shells that aren't named, such as most elements' outer s, or in no orbital, as between the atoms. At the Fermi level it is so large that the named shells are a poor description. Most metals' empty p shells aren't projected on, so their neighbours' counts and shares take in part of that weight.", "The remaining notes are on the crystal's structure and ground state.", "The crystal lies 23 meV per atom above another structure of this formula, a measured one (COD 1540314) in space group P-6m2."]}, "run_times": {"this_property": ["Our DFT code, r²SCAN single point with density of states (2 atoms, 12×12×12 k-mesh, 22×22×22 k-mesh for the density of states): 5 s on 4 vCPUs (AMD EPYC)."]}}